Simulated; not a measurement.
{"formula": "EuTe", "space_group": "Fm-3m", "property": "sound speeds, the Debye temperature, and rough estimates of the thermal conductivity", "method": {"name": "Christoffel's equation for sound, starting from the crystal as relaxed in r²SCAN+D3", "program": "dft", "run_in": "r²SCAN+D3", "by_quantity": ["Debye temperature, longitudinal speed of sound, transverse speed of sound: r²SCAN+D3, from the elastic constants"], "in_general": "The elastic constants, from strained cells in the ground state's own method, give the speeds and the Debye temperature. Cahill's model gives the conductivity of a glass, and Slack's formula a rough one for the crystal, with no scattering calculated and the anharmonicity guessed from Poisson's ratio. In our test on 51 measured crystals, with r²SCAN's elastic constants, Slack's was typically off by a factor of 2.6, either way. The ground state's own program gives the stresses. Our own scripts fit the elastic constants to them, and apply the published formulas.", "caveats": ["The ground state's runs didn't search the filling of the open d or f shell, so a state of lower energy, perhaps with a gap, may have been missed."]}, "values": {"longitudinal_sound_speed_of_a_polycrystal_in_km/s": 3.28, "shear_sound_speed_of_a_polycrystal_in_km/s": 1.98, "Debye_mean_of_the_sound_speeds_in_km/s": 2.13, "highest_sound_speed_in_any_direction_in_km/s": 3.89, "lowest_sound_speed_in_any_direction_in_km/s": 1.6, "acoustic_impedance_of_a_polycrystal_in_MRayl": 22.1, "Debye_temperature_from_the_elastic_constants_in_K": 195, "least_lattice_thermal_conductivity_at_300_K_by_Cahill's_model_in_W/(m_K)": 0.37, "lattice_thermal_conductivity_at_300_K_by_Slack's_formula_in_W/(m_K)": null}, "structure": {"cell": {"a": 6.51}, "sites": [["Eu", "4a", 0, 0, 0], ["Te", "4b", 0.5, 0.5, 0.5]], "relaxed_in": "r²SCAN+D3", "starting_structure": "a measured one from the Crystallography Open Database"}, "notes_on_the_results": {"notes": ["Sound, from the elastic constants by the DFT code's r²SCAN+D3: in a polycrystal 3.28 km/s lengthwise and 1.98 in shear, from a bulk modulus of 37.2 GPa, a shear modulus of 26.5 GPa and a density of 6.73 g/cm³. Its acoustic impedance is 22.1 MRayl.", "The three waves' speeds in km/s are 3.89, 1.60 and 1.60 along a. Over all directions they range from 1.60 to 3.89.", "Debye temperature: 195 K, from a mean speed of 2.13 km/s, which is over the single crystal's directions and weights the slowest waves most.", "Cahill's model gives 0.37 W/(m K) at 300 K for the conductivity that its lattice would have as a glass, which is roughly the least that it could have.", "In r²SCAN+D3 it is a metal, whose electrons carry and scatter heat, so Slack's estimate is left out."]}, "run_times": {"this_calculation": ["r²SCAN+D3 relaxation in a fixed cell for the elastic constants, 3 runs (2 atoms, 18×18×18 k-mesh, spin-polarised, 1 step): 34 s to 2.9 min each on 16 vCPUs (Intel Xeon), summing to 5.6 min."]}}